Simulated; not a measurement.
{"formula": "LaGaSi", "space_group": "Pmma", "property": "orbital make-up of the electronic states", "method": {"name": "r²SCAN, with Löwdin's projections of the states", "program": "our DFT code", "known_error": "In our tests on 61 crystals, our DFT code and VASP agreed within 0.05 eV on a centre and 1 point on a share nine times in ten, but another choice of orbitals often changes a share by 10 to 60% of itself, and typically moves a centre by 0.1 eV, or by 0.3 for an early metal's d and 0.7 for a metal's p."}, "notes": ["Our DFT code projects the states on free atoms' orbitals, made orthogonal by Löwdin's method, and our own script averages over energy, so counts and shares are approximate.", "A shell's centre is the mean energy of the middle 80% of its filled states, over all its element's atoms, and its marks are the means around their 10% and 90% points. Its count includes its share of the bonds, so a formally empty shell has one too.", "Energies are from the Fermi level, and states are counted down to −12 eV, or −17 for La 5d, Ga 4s, Ga 4p and Si 3p. A shell may have gaps between its marks, so its centre is a mean and needn't be a level. Weight in a distant band can pull a mark far out, and the centre too.", "Densities of states are of both spins, and are converged to about 5%, except beside narrow peaks and in dips. Those at the Fermi level are averaged over about 0.1 eV, so beside a steep edge they take in its tail.", "The rest of the states lies in shells that aren't named, such as most elements' outer s, or in no orbital, as between the atoms. Most metals' empty p shells aren't projected on, so their neighbours' counts and shares take in part of that weight.", "The d shell of La is wide enough to take in part of the neighbours' states, so its weight in the filled states and at the Fermi level can be too high.", "The f shell of La is empty in the free atom, so its count is mixed in from other states, and its weight in the filled states and at the Fermi level depends much on the projection."], "caution": "The crystal's structure or ground state is in some doubt; see the notes after the results.", "values": {"filled_shells": {"La 5d": {"electrons_per_atom": 2.2, "centre_eV": -2.17, "lower_mark_eV": -7.5, "upper_mark_eV": -0.4}, "La 4f": {"electrons_per_atom": 0.1, "centre_eV": -1.81, "lower_mark_eV": -5.7, "upper_mark_eV": -0.2}, "Ga 4s": {"electrons_per_atom": 1.0, "centre_eV": -7.29, "lower_mark_eV": -9.4, "upper_mark_eV": -3.9}, "Ga 4p": {"electrons_per_atom": 2.2, "centre_eV": -2.92, "lower_mark_eV": -7.6, "upper_mark_eV": -0.9}, "Si 3p": {"electrons_per_atom": 2.8, "centre_eV": -3.56, "lower_mark_eV": -7.7, "upper_mark_eV": -1.4}}, "states_at_the_fermi_level_per_eV_per_atom": 0.24, "mean_states_per_eV_per_atom_in_ranges_from_the_fermi_level": {"−1.5 to 0 eV": 0.47, "−0.3 to 0 eV": 0.33, "0 to 0.3 eV": 0.24, "0 to 1.5 eV": 0.51}, "shares_at_the_fermi_level_percent": {"La 5d": 46, "Si 3p": 19, "Ga 4p": 12, "La 4f": 9, "Ga 4s": 2, "the rest": 12}, "states_at_the_fermi_level_per_eV_per_atom_of_its_element": {"La 5d": 0.33, "La 4f": 0.065, "Ga 4s": 0.012, "Ga 4p": 0.089, "Si 3p": 0.14}}, "structure": {"cell": {"a": 4.241, "b": 4.457, "c": 7.159}, "sites": [["La", "2e", 0.25, 0, 0.2416], ["Ga", "2f", 0.25, 0.5, 0.584], ["Si", "2f", 0.25, 0.5, 0.9225]], "relaxed_in": "r²SCAN", "starting_structure": "a calculated one from the Alexandria database"}, "ground_state": {"method": "r²SCAN", "program": "our DFT code", "energy_above_hull_meV_per_atom": 13, "magnetic_order": "none"}, "notes_on_the_results": {"notes": ["Within 1.5 eV of the Fermi level the density of states, per eV and atom and averaged over about 0.1 eV, is highest (0.82) at the upper end of that range. Within 1.5 eV of the Fermi level it is lowest (0.20) at +0.05 eV.", "The remaining notes are on the crystal's structure and ground state.", "The crystal lies 13 meV per atom above another structure of this formula, one from the Materials Project in space group I4_1md."]}, "run_times": {"this_property": ["Our DFT code, r²SCAN single point with density of states (6 atoms, 360 k-points, 2,160-point k-mesh for the density of states): 20 s on 16 vCPUs (Intel Xeon)."]}}